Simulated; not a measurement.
{"formula": "Nb2Ni3B2", "space_group": "Cmmm", "property": "Bader charges", "method": {"name": "r²SCAN, with Bader's analysis of the density", "program": "our DFT code", "known_error": "In our tests on over 100 crystals, our DFT code's and VASP's mean charges of an element differed by 0.01 e in the median, and by about 0.3 e at most, in perchlorates, where our DFT code's match a calculation with all the electrons."}, "notes": ["Sites are numbered by element in the order of the structure's list, and are given only where an element's atoms differ by 0.05 e or more.", "A Bader charge is not an oxidation state: in a salt it's usually smaller, and in an alloy it also counts how the atoms share the space.", "Our own script averages the atoms' charges, and gives any maximum of the density on a bond between two like atoms of a non-metal or metalloid to those atoms.", "Electrons between the atoms, as in an electride, count as an atom's unless the density has a maximum there."], "values": {"mean_charges_e": {"Nb": 1.37, "Ni": -0.3, "B": -0.92}, "charges_of_unlike_sites_e": {"Ni1": -0.2, "Ni2": -0.34}, "mean_basin_volumes_Å3": {"Nb": 11.8, "Ni": 12.2, "B": 8.6}}, "structure": {"cell": {"a": 3.044, "b": 15.551, "c": 3.273}, "sites": [["Nb", "4i", 0, 0.1664, 0], ["Ni", "2a", 0, 0, 0], ["Ni", "4j", 0, 0.4239, 0.5], ["B", "4j", 0, 0.2797, 0.5]], "relaxed_in": "r²SCAN", "starting_structure": "a calculated one from the Alexandria database"}, "ground_state": {"method": "r²SCAN", "program": "our DFT code", "energy_above_hull_meV_per_atom": 104, "magnetic_order": "none"}, "run_times": {"this_property": ["Our DFT code, r²SCAN single point with Bader charges (7 atoms, 1,404 k-points): 30 s on 4 vCPUs (AMD EPYC)."]}}